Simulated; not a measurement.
{"formula": "Sr2P6O17", "space_group": "P2_1", "property": "large polarons", "method": {"name": "r²SCAN, by Fröhlich's model and Feynman's solution of it, from the band masses, the Born charges and the vibrations at Γ", "program": "dft", "known_error": "In our tests on six simple semiconductors and halides, the electrons' coupling lay within 20% of the value that follows from measurements in five (listed by Devreese, arXiv:cond-mat/0004497) and was half of it in CuCl (whose measured phonon we took from memory), and holes, edges of d or f bands and compounds of Pb, Bi or Po weren't tested."}, "notes": ["Masses are in electron masses, at the polar phonons' energy from each band edge, and α is the Fröhlich coupling. The model leaves out short-range forces, which can trap a carrier whatever its α.", "The remaining notes are on the crystal's structure and ground state.", "The gap in r²SCAN is typically 20 to 30% too narrow, by our tests."], "structure": {"cell": {"a": 7.189, "b": 13.318, "c": 7.204, "beta": 105.33}, "sites": [["Sr", "2a", 0.19, 0, 0.3784], ["Sr", "2a", 0.2155, 0.7143, 0.6716], ["P", "2a", 0.0134, 0.7799, 0.1016], ["P", "2a", 0.2425, 0.4595, 0.0228], ["P", "2a", 0.2592, 0.4911, 0.4466], ["P", "2a", 0.318, 0.2695, 0.4985], ["P", "2a", 0.3243, 0.9666, 0.8817], ["P", "2a", 0.34, 0.1811, 0.8839], ["O", "2a", 0.079, 0.8212, 0.3], ["O", "2a", 0.0946, 0.552, 0.4727], ["O", "2a", 0.1238, 0.1846, 0.8908], ["O", "2a", 0.1443, 0.5239, 0.8617], ["O", "2a", 0.1464, 0.7505, 0.9882], ["O", "2a", 0.1521, 0.3537, 0.031], ["O", "2a", 0.1693, 0.1924, 0.4134], ["O", "2a", 0.2064, 0.3754, 0.4618], ["O", "2a", 0.2269, 0.979, 0.0359], ["O", "2a", 0.2553, 0.5065, 0.2223], ["O", "2a", 0.2469, 0.9033, 0.7091], ["O", "2a", 0.3517, 0.076, 0.7856], ["O", "2a", 0.3634, 0.2614, 0.7338], ["O", "2a", 0.4564, 0.5155, 0.5623], ["O", "2a", 0.455, 0.435, 0.0198], ["O", "2a", 0.479, 0.1921, 0.0709], ["O", "2a", 0.4942, 0.7748, 0.5459]], "relaxed_in": "r²SCAN", "starting_structure": "a measured one from the Crystallography Open Database"}, "values": {"electron_frohlich_coupling": 2.94, "electron_polaron_binding_meV": 172, "electron_polaron_mass_m_e": 0.96, "hole_frohlich_coupling": null, "hole_polaron_binding_meV": null, "hole_polaron_mass_m_e": null, "mean_longitudinal_polar_phonon_meV": 56}, "ground_state": {"method": "r²SCAN", "program": "dft", "energy_above_hull_meV_per_atom": 0, "magnetic_order": "none"}, "notes_on_the_results": {"notes": ["ε∞ is 2.51 and ε₀ is 6.27, and 1/ε∞ − 1/ε₀, as a mean over directions, is 0.238. The longitudinal polar modes that screen most lie between 18 and 166 meV. One mean stands for them only roughly.", "Electrons, at Γ: the conductivity mass is 0.52, and α uses ⟨√m⟩² = 0.52. Summed over the polar modes, α is 2.94, and with a mean phonon of 56 meV the length √(ħ/2mω) is 11.4 Å. The polaron is bound by 172 meV, and its mass is 0.96.", "Holes, at Γ: their bands are flat in some direction, so they have no mass, and the model doesn't apply."]}, "run_times": {"this_property": ["r²SCAN DFPT Γ-point phonons, permittivity and Born charges with their ground state (50 atoms, 20 k-points, further k-points of its own for the field's response): 7.2 min on 16 vCPUs (AMD EPYC).", "r²SCAN single point with band energies, 3 runs (50 atoms, 20 k-points): from 17 s (bands at 10 k-points) to 2.6 min (bands at 105 k-points) on 16 vCPUs, summing to 3.9 min.", "Together these used 3.0 vCPU-hours."]}}